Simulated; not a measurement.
{"material": "amorphous SiO₂/largely crystalline HfO₂ with an oxide layer of 75% Pb and 25% Ta", "family": "dipole layers between amorphous silica and largely crystalline hafnia", "design": {"dopant": "Pb", "codopant": "Ta", "share": 25}, "added_cations_1e14_per_cm2": {"Pb": 5.44, "Ta": 1.81}, "method": "Learned potentials made this structure. NEP89 quenched the two films, and PET-MAD relaxed them, and then, with every mass set to 25 u, melted the middle of the stack at 5000 K, held it at 3200 K for 4.5 ps, cooled it to 1400 K in 9 ps and then to 100 K, and relaxed it. r²SCAN at 500 eV (PAW, Γ point, dipole correction) then relaxed it for up to 12 steps, towards 0.12 eV/Å. Atoms tagged 0 stayed where the potentials put them, and those tagged 2 moved as one body. The undoped stacks' and crystalline oxides' values were calculated beforehand in the DFT code, with the same PAW files. A threshold shift is the vacuum step of a blank, which is the same stack with a layer of HfO₂, less this stack's.", "check_against_measurements": "This method missed its check: for six elements, differences between mean shifts were 0.32 V off, where 0.25 was allowed and predicting no change gives 0.44. That supports a large change's direction, and not its size. The other quantities are unchecked. No measured shift was compared for Pb.", "limits": "There is no silicon channel, gate metal or fixed charge, and the layer was put at the interface by hand. The potentials have no explicit long-range electrostatics. PET-MAD's energies favour large dipoles more than r²SCAN's do, so it probably exaggerates differences between layers. The slab's free faces can set its gap. The melt's height is fixed by an assumed volume for each oxide, which the added thickness mostly repeats.", "note": "This is one small glass. Its step scatters from glass to glass by 0.6 to 1.2 V, depending on the layer, so only the mean of many is a prediction. A state's shares are as the DFT code divides it among the atoms, and another division would give other shares.", "zero_of_the_shifts": "The blank only adds HfO₂ to HfO₂, which should shift nothing, yet its vacuum step lies 0.26 ± 0.05 V from that of the stack with no layer, for an unknown cause. So the zero of these shifts is unsure by about that much, and those from the blank were mostly more negative than the measured ones.", "threshold_shift_of_all_cells_V": {"mean": -0.718, "standard_error": 0.073, "cells": 128, "mean_from_the_stack_with_no_layer": -0.453}, "r2SCAN": {"vacuum_step_hafnia_less_silica_eV": -0.293, "slab_gap_eV": 3.27, "highest_filled_state_shares": {"O": 0.95, "Si": 0.0, "Hf": 0.04, "Pb": 0.01, "Ta": 0.0}, "lowest_empty_state_shares": {"O": 0.36, "Si": 0.01, "Hf": 0.02, "Pb": 0.55, "Ta": 0.07}, "threshold_shift_V": -0.761, "largest_force_left_eV_per_angstrom": 0.106, "dopants": {"Pb": {"effective_coordination_number": 3.54, "oxygen_bond_angstrom": 2.362, "share_of_its_oxygens_on_Si": 0.15, "share_of_its_oxygens_on_Hf": 0.8}, "Ta": {"effective_coordination_number": 4.22, "oxygen_bond_angstrom": 1.877, "share_of_its_oxygens_on_Si": 0.44, "share_of_its_oxygens_on_Hf": 0.33}}, "Si_O_Si_bridges": 45, "oxygens_on_one_Si": 6, "O_O_bonds": 0}, "structure_from_the_learned_potentials": {"cell_angstrom": [10.5, 10.5, 30.0], "elements": "O Si O O O Si Si Si Si O O Si O O Si O O Si O O O Si O O O O O Si Si Si O O O O O Si O Si O Si O O O Si Si O O O Si Si O O Si O Si O O O O O O Si O O Si O O O O O O Si Hf O O Hf O Hf O Hf O O Hf O Hf O O O O O Hf Hf Hf O O Hf O O O Hf O Hf O Hf O O O O Hf Hf Hf Hf O Hf O O O Hf O O O O O Hf O Hf O O O O Hf O O O O Hf O O O O O Hf O O O O Pb O Pb Pb O Pb O Pb O O O O Ta O O Pb Ta", "tags": "0001011010000111101011011110001101000101110000011001111010000110010101112222112111222211111122212211222211112211122221122121221111122111212222111111111111111111111", "positions_angstrom": [[9.705, 2.914, 5.422], [5.353, 4.503, 6.833], [2.316, 9.972, 5.947], [6.176, 3.732, 10.776], [0.91, 6.389, 7.762], [8.276, 8.27, 12.292], [4.567, 1.11, 13.67], [0.956, 6.766, 6.163], [1.538, 7.057, 11.822], [6.154, 0.969, 8.028], [7.594, 1.298, 5.86], [10.492, 2.656, 8.572], [0.578, 3.699, 7.477], [7.116, 8.934, 9.516], [4.961, 2.7, 11.142], [1.441, 7.194, 10.188], [2.04, 10.253, 10.55], [9.18, 1.547, 6.198], [5.124, 10.123, 10.308], [6.654, 5.392, 6.453], [1.148, 3.5, 11.741], [2.298, 9.988, 12.148], [1.204, 1.643, 8.95], [9.198, 9.602, 12.397], [6.726, 8.826, 12.101], [5.398, 1.946, 12.512], [9.185, 4.394, 12.109], [7.882, 5.614, 7.459], [3.874, 9.891, 6.483], [2.011, 6.292, 8.948], [0.184, 6.783, 12.638], [6.354, 6.298, 10.056], [5.508, 2.968, 6.316], [2.513, 5.769, 12.088], [10.183, 0.298, 5.849], [0.75, 9.684, 6.412], [4.953, 0.424, 5.78], [7.519, 7.393, 9.656], [9.308, 1.839, 7.797], [2.385, 4.415, 11.213], [9.986, 0.037, 10.106], [3.707, 3.608, 11.588], [0.666, 5.363, 5.34], [6.073, 1.426, 6.462], [3.725, 6.947, 6.645], [9.153, 5.271, 6.614], [5.13, 4.514, 8.454], [2.232, 4.815, 9.639], [10.072, 3.239, 11.45], [10.303, 4.247, 6.155], [4.221, 5.457, 6.188], [9.849, 3.322, 9.869], [0.939, 0.094, 9.395], [7.563, 0.573, 10.996], [6.317, 4.748, 9.538], [3.804, 10.355, 8.047], [9.648, 1.796, 12.06], [2.442, 7.147, 5.709], [4.506, 8.368, 6.408], [0.769, 9.697, 8.045], [0.193, 8.203, 5.946], [6.599, 9.78, 10.791], [5.608, 0.187, 14.533], [7.91, 7.113, 8.109], [4.909, 0.551, 8.997], [1.184, 0.031, 13.175], [7.689, 4.542, 8.68], [4.498, 1.921, 9.802], [3.37, 6.848, 8.242], [3.682, 0.11, 12.724], [8.563, 7.377, 10.922], [9.134, 0.4, 11.415], [0.915, 6.522, 24.221], [0.906, 2.52, 22.653], [0.914, 5.045, 22.838], [4.413, 1.268, 24.234], [4.037, 4.969, 18.161], [3.841, 3.495, 16.66], [2.664, 5.371, 24.654], [4.449, 8.923, 20.405], [5.834, 0.042, 17.567], [7.895, 7.793, 19.256], [6.162, 3.931, 23.128], [6.165, 0.12, 24.66], [0.911, 1.265, 24.233], [7.911, 10.298, 22.839], [2.668, 4.107, 20.96], [2.017, 6.553, 19.895], [9.992, 6.539, 20.675], [8.676, 9.897, 18.177], [8.585, 8.011, 17.268], [0.103, 10.459, 17.644], [7.913, 6.521, 24.224], [4.409, 7.769, 22.646], [0.913, 10.3, 22.832], [4.406, 4.953, 20.121], [2.661, 2.562, 24.608], [7.908, 2.521, 22.648], [9.873, 9.071, 16.195], [8.017, 9.922, 20.059], [6.165, 7.811, 24.601], [7.912, 1.27, 24.232], [4.414, 10.296, 22.845], [2.663, 3.929, 23.132], [10.446, 1.44, 18.978], [3.555, 2.188, 18.224], [5.372, 3.303, 20.133], [5.924, 6.038, 20.817], [6.162, 9.183, 23.129], [9.662, 9.186, 23.118], [9.064, 2.937, 19.296], [0.042, 4.577, 16.863], [9.666, 6.35, 17.16], [4.413, 6.516, 24.229], [2.656, 7.814, 24.599], [9.655, 2.565, 24.61], [7.908, 7.771, 22.639], [0.849, 8.139, 20.43], [3.98, 8.718, 16.061], [9.664, 5.376, 24.652], [4.412, 5.045, 22.838], [0.99, 9.019, 18.635], [9.663, 7.816, 24.589], [5.499, 1.732, 18.832], [4.409, 2.517, 22.649], [2.661, 9.182, 23.124], [4.409, 7.744, 18.914], [6.912, 8.192, 16.174], [2.534, 9.126, 21.031], [4.396, 0.298, 19.834], [7.878, 6.253, 20.54], [9.664, 0.121, 24.65], [6.163, 5.37, 24.652], [9.688, 9.348, 20.954], [5.832, 2.871, 17.18], [0.846, 4.997, 20.522], [2.658, 0.119, 24.652], [0.462, 4.172, 18.804], [7.912, 5.048, 22.836], [0.915, 7.77, 22.635], [6.16, 2.562, 24.603], [9.661, 3.933, 23.133], [6.35, 9.253, 20.985], [1.879, 3.839, 16.34], [10.34, 4.942, 14.818], [9.037, 3.331, 17.217], [5.537, 5.606, 13.672], [7.583, 1.432, 19.63], [7.0, 4.73, 16.93], [2.386, 1.581, 20.117], [4.783, 4.865, 15.494], [2.939, 6.976, 17.568], [3.71, 2.039, 14.706], [1.349, 2.08, 14.523], [1.257, 0.486, 16.11], [9.748, 3.782, 21.034], [2.357, 8.36, 12.34], [7.932, 4.706, 19.333], [9.221, 5.61, 13.553], [8.34, 7.375, 13.604], [7.606, 4.988, 14.314], [1.265, 8.964, 14.941], [5.589, 9.539, 16.073]]}, "structure_after_r2SCAN": {"cell_angstrom": [10.5, 10.5, 30.0], "elements": "O Si O O O Si Si Si Si O O Si O O Si O O Si O O O Si O O O O O Si Si Si O O O O O Si O Si O Si O O O Si Si O O O Si Si O O Si O Si O O O O O O Si O O Si O O O O O O Si Hf O O Hf O Hf O Hf O O Hf O Hf O O O O O Hf Hf Hf O O Hf O O O Hf O Hf O Hf O O O O Hf Hf Hf Hf O Hf O O O Hf O O O O O Hf O Hf O O O O Hf O O O O Hf O O O O O Hf O O O O Pb O Pb Pb O Pb O Pb O O O O Ta O O Pb Ta", "tags": "0001011010000111101011011110001101000101110000011001111010000110010101112222112111222211111122212211222211112211122221122121221111122111212222111111111111111111111", "positions_angstrom": [[9.705, 2.914, 5.422], [5.353, 4.503, 6.833], [2.316, 9.972, 5.947], [6.145, 3.757, 10.781], [0.91, 6.389, 7.762], [8.265, 8.31, 12.3], [4.582, 1.101, 13.63], [0.956, 6.766, 6.163], [1.567, 7.068, 11.8], [6.154, 0.969, 8.028], [7.594, 1.298, 5.86], [10.492, 2.656, 8.572], [0.578, 3.699, 7.477], [7.095, 8.941, 9.493], [4.946, 2.708, 11.135], [1.442, 7.2, 10.171], [2.079, 10.229, 10.482], [9.18, 1.547, 6.198], [5.11, 10.118, 10.302], [6.654, 5.392, 6.453], [1.091, 3.55, 11.726], [2.312, 9.978, 12.083], [1.204, 1.643, 8.95], [9.15, 9.662, 12.413], [6.711, 8.839, 12.082], [5.41, 1.951, 12.489], [9.105, 4.481, 11.979], [7.882, 5.614, 7.459], [3.874, 9.891, 6.483], [2.011, 6.292, 8.948], [0.205, 6.834, 12.608], [6.365, 6.306, 10.056], [5.508, 2.968, 6.316], [2.531, 5.772, 12.067], [10.183, 0.298, 5.849], [0.75, 9.684, 6.412], [4.953, 0.424, 5.78], [7.52, 7.409, 9.654], [9.308, 1.839, 7.797], [2.363, 4.414, 11.206], [9.998, 0.058, 10.128], [3.656, 3.562, 11.573], [0.666, 5.363, 5.34], [6.073, 1.426, 6.462], [3.725, 6.947, 6.645], [9.153, 5.271, 6.614], [5.13, 4.514, 8.454], [2.224, 4.814, 9.628], [10.019, 3.292, 11.422], [10.303, 4.247, 6.155], [4.221, 5.457, 6.188], [9.832, 3.34, 9.837], [0.938, 0.095, 9.391], [7.551, 0.588, 10.948], [6.317, 4.757, 9.539], [3.804, 10.355, 8.047], [9.588, 1.857, 12.043], [2.442, 7.147, 5.709], [4.506, 8.368, 6.408], [0.769, 9.697, 8.045], [0.193, 8.203, 5.946], [6.592, 9.79, 10.773], [5.612, 0.15, 14.457], [7.91, 7.113, 8.109], [4.909, 0.551, 8.997], [1.138, -0.026, 13.048], [7.689, 4.542, 8.68], [4.506, 1.924, 9.788], [3.37, 6.848, 8.242], [3.654, 0.161, 12.673], [8.56, 7.422, 10.923], [9.114, 0.439, 11.413], [0.92, 6.273, 23.966], [0.912, 2.271, 22.397], [0.92, 4.796, 22.582], [4.418, 1.019, 23.978], [4.082, 4.921, 18.023], [3.823, 3.412, 16.513], [2.67, 5.122, 24.398], [4.451, 8.866, 20.114], [5.731, -0.005, 17.44], [7.899, 7.689, 19.005], [6.167, 3.682, 22.872], [6.17, -0.13, 24.404], [0.916, 1.016, 23.977], [7.916, 10.049, 22.583], [2.644, 3.9, 20.719], [2.062, 6.392, 19.662], [9.992, 6.386, 20.417], [8.616, 9.805, 17.956], [8.483, 7.945, 17.001], [0.048, 10.334, 17.447], [7.918, 6.272, 23.968], [4.414, 7.52, 22.39], [0.918, 10.051, 22.576], [4.393, 4.828, 19.982], [2.667, 2.312, 24.352], [7.913, 2.272, 22.392], [9.793, 9.01, 15.962], [8.012, 9.802, 19.857], [6.17, 7.562, 24.345], [7.917, 1.02, 23.976], [4.419, 10.047, 22.589], [2.668, 3.68, 22.876], [10.399, 1.325, 18.758], [3.545, 2.195, 18.138], [5.473, 3.255, 20.055], [5.868, 6.058, 20.49], [6.168, 8.934, 22.873], [9.667, 8.936, 22.862], [9.03, 2.82, 19.077], [-0.014, 4.508, 16.667], [9.563, 6.274, 16.859], [4.418, 6.267, 23.973], [2.662, 7.565, 24.343], [9.66, 2.316, 24.354], [7.914, 7.522, 22.383], [0.852, 7.979, 20.173], [3.801, 8.762, 15.787], [9.669, 5.127, 24.396], [4.417, 4.796, 22.582], [0.961, 8.874, 18.389], [9.668, 7.567, 24.333], [5.491, 1.679, 18.718], [4.414, 2.268, 22.393], [2.666, 8.933, 22.868], [4.426, 7.931, 18.461], [6.752, 8.087, 15.986], [2.546, 8.925, 20.772], [4.388, 0.273, 19.724], [7.842, 6.208, 20.339], [9.669, -0.128, 24.394], [6.168, 5.12, 24.396], [9.686, 9.168, 20.707], [5.815, 2.804, 17.051], [0.839, 4.854, 20.303], [2.663, -0.13, 24.397], [0.423, 4.09, 18.572], [7.917, 4.799, 22.58], [0.92, 7.521, 22.379], [6.165, 2.313, 24.347], [9.666, 3.684, 22.877], [6.356, 9.077, 20.733], [1.847, 3.738, 16.195], [10.368, 4.797, 14.6], [8.984, 3.274, 16.996], [5.532, 5.808, 13.701], [7.564, 1.322, 19.429], [6.951, 4.692, 16.866], [2.299, 1.461, 19.944], [4.718, 4.862, 15.385], [2.942, 6.865, 17.351], [3.736, 2.02, 14.681], [1.344, 2.037, 14.425], [1.225, 0.423, 15.963], [9.794, 3.568, 20.794], [2.438, 8.353, 12.276], [7.936, 4.612, 19.188], [9.201, 5.62, 13.481], [8.364, 7.413, 13.604], [7.594, 5.017, 14.239], [1.254, 8.884, 14.802], [5.457, 9.471, 15.962]]}, "run_times": ["melt and quench of 2 cells with the learned potential PET-MAD, 64 runs (163 atoms): 2,686 to 6,185 s each on 4 vCPUs (AMD EPYC).", "r²SCAN relaxation, 128 runs (163 atoms): 104 to 767 s each on 16 vCPUs (AMD EPYC, Intel Xeon).", "HSE06 single point, 4 runs (163 atoms): 394 to 766 s each on 16 vCPUs (AMD EPYC, Intel Xeon)."]}